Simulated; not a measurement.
{"formula": "NiP2", "space_group": "Pnnm", "property": "orbital make-up of the electronic states", "method": {"name": "r²SCAN, with Löwdin's projections of the states", "program": "our DFT code", "known_error": "In our tests on 61 crystals, our DFT code and VASP agreed within 0.05 eV on a centre and 1 point on a share nine times in ten, but another choice of orbitals often changes a share by 10 to 60% of itself, and typically moves a centre by 0.1 eV, or by 0.3 for an early metal's d and 0.7 for a metal's p."}, "notes": ["Our DFT code projects the states on free atoms' orbitals, made orthogonal by Löwdin's method, and our own script averages over energy, so counts and shares are approximate.", "A shell's centre is the mean energy of the middle 80% of its filled states, over all its element's atoms, and its marks are the means around their 10% and 90% points. Its count includes its share of the bonds, so a formally empty shell has one too.", "Energies are from the Fermi level, and states are counted down to −12 eV, or −17 for P 3p. A shell may have gaps between its marks, so its centre is a mean and needn't be a level. Weight in a distant band can pull a mark far out, and the centre too.", "Densities of states are of both spins, and are converged to about 5%, except beside narrow peaks and in dips. Those at the Fermi level are averaged over about 0.1 eV, so beside a steep edge they take in its tail.", "The rest of the states lies in shells that aren't named, such as most elements' outer s, or in no orbital, as between the atoms. Most metals' empty p shells aren't projected on, so their neighbours' counts and shares take in part of that weight."], "values": {"filled_shells": {"Ni 3d": {"electrons_per_atom": 8.7, "centre_eV": -3.54, "lower_mark_eV": -5.4, "upper_mark_eV": -2.4}, "P 3p": {"electrons_per_atom": 3.5, "centre_eV": -4.47, "lower_mark_eV": -9.2, "upper_mark_eV": -1.4}}, "states_at_the_fermi_level_per_eV_per_atom": 0.19, "mean_states_per_eV_per_atom_in_ranges_from_the_fermi_level": {"−1.5 to 0 eV": 0.22, "−0.3 to 0 eV": 0.14, "0 to 0.3 eV": 0.28, "0 to 1.5 eV": 0.41}, "shares_at_the_fermi_level_percent": {"P 3p": 45, "Ni 3d": 38, "the rest": 17}, "states_at_the_fermi_level_per_eV_per_atom_of_its_element": {"Ni 3d": 0.22, "P 3p": 0.13}}, "structure": {"cell": {"a": 4.364, "b": 5.449, "c": 3.461}, "sites": [["Ni", "2a", 0, 0, 0], ["P", "4g", 0.2002, 0.3789, 0]], "relaxed_in": "r²SCAN", "starting_structure": "a calculated one from the Alexandria database"}, "ground_state": {"method": "r²SCAN", "program": "our DFT code", "energy_above_hull_meV_per_atom": 0, "magnetic_order": "none"}, "notes_on_the_results": {"notes": ["Within 1.5 eV of the Fermi level the density of states, per eV and atom and averaged over about 0.1 eV, is highest (0.55) at the upper end of that range. Within 1.5 eV of the Fermi level it is lowest (0.13) at −0.15 eV."]}, "run_times": {"this_property": ["Our DFT code, r²SCAN single point with density of states (6 atoms, 560 k-points, 3,420-point k-mesh for the density of states): 7 s on 16 vCPUs (AMD EPYC)."]}}